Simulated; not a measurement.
{"formula": "MnSe5", "space_group": "P2/m", "property": "effective masses", "method": {"name": "r²SCAN+rVV10 without spin–orbit coupling or phonons, as the bare bands' conductivity masses, averaged over each edge's carriers at 300 K", "program": "The DFT code and BoltzTraP2 26.3.1", "known_error": "We have no test on magnets, whose masses depend strongly on the functional."}, "notes": ["The layers lie in the ab plane.", "A carrier's mass is the harmonic mean over directions.", "The distance to the next band is the least at one k-point, among the states within 0.1 eV of the edge.", "The moments are held in their order, which a real crystal may have lost at 300 K. Another order, even of nearly the same energy, can halve or double a heavy mass.", "The remaining notes are on the crystal's structure and ground state.", "Without a U, the gap in r²SCAN+rVV10 of a compound with moments on an open d shell can be several times too narrow.", "r²SCAN+rVV10 can choose the wrong magnetic order, or give one to a crystal that really has none."], "caution": "Some of these results are doubtful; see the notes after them.", "values": {"electron_mass_mₑ": 0.58, "electron_masses_by_direction_mₑ": {"at 17° from a": 0.41, "along b": 0.43, "at 17° from the normal to the ab plane": 2.5}, "electron_mass_within_layers_mₑ": 0.43, "electron_density_of_states_mass_mₑ": 1.7, "effective_density_of_conduction_states_at_300_K_per_cm3": 5.3e+19, "distance_to_the_next_conduction_band_of_its_spin_eV": 0.14, "hole_mass_mₑ": 0.85, "hole_masses_by_direction_mₑ": {"at 15° from c": 0.64, "along b": 0.96, "at 15° from the normal to the bc plane": 1.1}, "hole_mass_within_layers_mₑ": 0.99, "hole_density_of_states_mass_mₑ": 2.7, "effective_density_of_valence_states_at_300_K_per_cm3": 1.1e+20, "distance_to_the_next_valence_band_of_its_spin_eV": 0.0}, "structure": {"cell": {"a": 6.347, "b": 3.623, "c": 5.902, "beta": 91}, "sites": [["Mn", "1a", 0, 0, 0], ["Se", "1e", 0.5, 0.5, 0], ["Se", "2m", 0.3161, 0, 0.252], ["Se", "2n", 0.1472, 0.5, 0.7596]], "relaxed_in": "r²SCAN+rVV10", "starting_structure": "a calculated one from the Alexandria database"}, "ground_state": {"method": "r²SCAN+rVV10", "program": "dft", "energy_above_hull_meV_per_atom": 102, "magnetic_order": "antiferromagnetic"}, "notes_on_the_results": {"notes": ["The real crystal may be a metal, without these band edges.", "The magnetic cell is twice as large as the crystal's primitive cell. That folds the bands, so the next band can be the same one, brought from another wavevector."]}, "run_times": {"this_property": ["r²SCAN+rVV10 single point with band energies, 7 runs (12 atoms, 150 k-points, spin-polarised): from 11 s (bands at 1 k-point) to 67 s (bands at 320 k-points) on 16 vCPUs (AMD EPYC), summing to 3.8 min.", "BoltzTraP2, band interpolation and Boltzmann transport (12 atoms, 12 bands, 749 irreducible k-points): 50 s on 4 vCPUs (AMD EPYC).", "Together these used 64 vCPU-minutes."]}}